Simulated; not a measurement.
{"formula": "Pa2PI2", "space_group": "P-3m1", "property": "orbital make-up of the electronic states", "method": {"name": "r²SCAN+rVV10, with Löwdin's projections of the states", "program": "our DFT code", "known_error": "In our tests on 61 crystals, our DFT code and VASP agreed within 0.05 eV on a centre and 1 point on a share nine times in ten, but another choice of orbitals often changes a share by 10 to 60% of itself, and typically moves a centre by 0.1 eV, or by 0.3 for an early metal's d and 0.7 for a metal's p."}, "notes": ["Our DFT code projects the states on free atoms' orbitals, made orthogonal by Löwdin's method, and our own script averages over energy, so counts and shares are approximate.", "A shell's centre is the mean energy of the middle 80% of its filled states, over all its element's atoms, and its marks are the means around their 10% and 90% points. Its count includes its share of the bonds, so a formally empty shell has one too.", "Energies are from the Fermi level, and states are counted down to −12 eV, or −17 for Pa 6d, P 3p and I 5p. A shell may have gaps between its marks, so its centre is a mean and needn't be a level. Weight in a distant band can pull a mark far out, and the centre too.", "In reality the 5f states of Pa are much changed by spin–orbit coupling and by correlation, which are left out, so their figures are only a rough guide.", "Densities of states are of both spins, and are converged to about 5%, except beside narrow peaks and in dips. Those at the Fermi level are averaged over about 0.1 eV, so beside a steep edge they take in its tail.", "The rest of the states lies in shells that aren't named, such as most elements' outer s, or in no orbital, as between the atoms. Most metals' empty p shells aren't projected on, so their neighbours' counts and shares take in part of that weight.", "The d shell of Pa is wide enough to take in part of the neighbours' states, so its weight in the filled states and at the Fermi level can be too high.", "These states are calculated without spin–orbit coupling, which would split I 5p.", "The remaining notes are on the crystal's structure and ground state.", "Few compounds of Pa have been made, so a missing competing phase is likelier than usual.", "A partly filled 5f shell has several states in r²SCAN, and a calculation can end in one that is up to 0.1 eV per atom above the lowest, with another gap and another ranking of the magnetic orders. In our tests, r²SCAN's volumes for metals with moments on uranium, plutonium or americium ran from 6% too small to 15% too large.", "The ground state's moments on protactinium are the spins alone, without the orbital moments that spin–orbit coupling brings. The real moments on protactinium, and their order, may be quite different, and in many such metals they vanish.", "Without a U, r²SCAN+rVV10 can turn an insulating oxide or halide with moments into a metal."], "caution": "The crystal's structure or ground state is in some doubt; see the notes after the results.", "structure": {"cell": {"a": 4.077, "c": 10.517}, "sites": [["Pa", "2d", "1/3", "2/3", 0.1313], ["P", "1a", 0, 0, 0], ["I", "2d", "1/3", "2/3", 0.6648]], "relaxed_in": "r²SCAN+rVV10", "starting_structure": "a calculated one from the Open Quantum Materials Database"}, "values": {"filled_shells": {"Pa 6d": {"electrons_per_atom": 3.0, "centre_eV": null, "lower_mark_eV": null, "upper_mark_eV": -0.5}, "Pa 5f": {"electrons_per_atom": 1.7, "centre_eV": -1.15, "lower_mark_eV": -4.0, "upper_mark_eV": -0.1}, "P 3p": {"electrons_per_atom": 3.1, "centre_eV": -3.55, "lower_mark_eV": -5.1, "upper_mark_eV": -2.9}, "I 5p": {"electrons_per_atom": 5.0, "centre_eV": -4.48, "lower_mark_eV": -5.7, "upper_mark_eV": -3.3}}, "states_at_the_fermi_level_per_eV_per_atom": 0.58, "mean_states_per_eV_per_atom_in_ranges_from_the_fermi_level": {"−1.5 to 0 eV": 0.58, "−0.3 to 0 eV": 1.0, "0 to 0.3 eV": 1.14, "0 to 1.5 eV": 3.16}, "shares_at_the_fermi_level_percent": {"Pa 5f": 72, "Pa 6d": 23, "I 5p": 1, "the rest": 3}, "states_at_the_fermi_level_per_eV_per_atom_of_its_element": {"Pa 6d": 0.33, "Pa 5f": 1.05, "P 3p": 0.011, "I 5p": 0.017}}, "ground_state": {"method": "r²SCAN+rVV10", "program": "our DFT code", "energy_above_hull_meV_per_atom": 5, "magnetic_order": "ferromagnetic", "kind_of_order_is_decided_in_this_method": false}, "notes_on_the_results": {"notes": ["Part of Pa 6d lies far down, among the s bands, which pull its lower mark down to −9.6 eV, and can pull its centre too, which comes out at −3.40 eV, so neither is given as a value.", "Within 1.5 eV of the Fermi level the density of states, per eV and atom and averaged over about 0.1 eV, is highest (5.48) at +0.90 eV. It stays above half of that from +0.43 to +1.28 eV. Within 1.5 eV of the Fermi level it is lowest (0.22) at −0.95 eV.", "The remaining notes are on the crystal's structure and ground state.", "The magnetic order is undecided, since the lowest states are too close to rank with confidence. DFT often gives a metal weak moments that the real one lacks, so this one's may not be real.", "Spin–orbit coupling, which is left out, splits the 5f bands of protactinium, and DFT can miss strong correlation in them, so the real states at the Fermi level may be quite different."]}, "run_times": {"this_property": ["Our DFT code, r²SCAN+rVV10 single point with density of states (5 atoms, 400 k-points, 2,527-point k-mesh for the density of states, spin-polarised): 35 s on 16 vCPUs (Intel Xeon)."]}}